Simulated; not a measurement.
{"formula": "Pd12Au6Sn", "space_group": "R-3", "property": "relaxed structure and formation energy", "method": {"name": "r²SCAN", "program": "dft", "known_error": "On alloys and other crystals with few anions or none in our tests, it missed measured formation enthalpies by 0.05 eV per atom and volumes by 1.5% on average. Its competing phases and elements may have used any of our builds. Put on one zero, their energies agreed within 0.13 meV per atom in nine of ten, but about one magnetic run in fifty ended in another state."}, "notes": ["A learned potential took the relaxation's first steps, and DFT finished it. No distortion of lower symmetry was looked for, except any that an order of spins or orbitals brings, so the crystal may be unstable against one.", "The values with spin–orbit coupling rest on a further run, with no atom moved. All the others leave it out.", "The hull is built from a list of measured and predicted phases of these elements, in the same method. Most of those were relaxed by a learned potential and then loosely by DFT, which in a few left the potential's cell as it was.", "In our tests the cohesive energies of 22 transition metals missed by 0.4 eV per atom on average, and a compound carries its elements' errors in proportion.", "The states at the Fermi level are averaged over about 0.1 eV.", "A label such as Pd1 counts that element's sites, in the structure's order.", "The formation energy is relative to fcc Pd (ferromagnetic in r²SCAN, unlike the real metal; the moments lower that metal by about 10 meV per Pd atom), fcc Au and grey Sn.", "Our list of phases has no other structure of this formula, so none was compared.", "r²SCAN puts grey tin, the reference for Sn, about 0.1 eV per atom too far below white tin, the metal (against the real difference in Mehl et al., arXiv:2010.07168). So a metal's formation energy can be about 0.1 eV too high for each Sn atom, as our fit to measured intermetallics also finds, with a wide scatter. That changes its energy above the hull only where elemental Sn is a competing phase."], "structure": {"cell": {"a": 12.295, "c": 6.931}, "sites": [["Pd", "18f", 0.0176, 0.1391, 0.6683], ["Pd", "18f", 0.072, 0.5617, 0.6663], ["Au", "18f", 0.0339, 0.2791, 0.3341], ["Sn", "3a", 0, 0, 0]], "relaxed_in": "r²SCAN", "before_relaxation": {"source": "a calculated one from the Alexandria database", "space_group": "R-3", "cell": {"a": 12.404, "c": 7.013}, "sites": [["Pd", "18f", 0.0175, 0.1391, 0.6679], ["Pd", "18f", 0.0719, 0.5617, 0.666], ["Au", "18f", 0.0339, 0.2792, 0.3345], ["Sn", "3a", 0, 0, 0]]}}, "values": {"formation_energy_eV_per_atom": -0.186, "energy_above_hull_meV_per_atom": 3, "cohesive_energy_eV_per_atom": 4.03, "band_gap_eV": 0.0, "states_at_fermi_level_per_eV_per_atom": 0.57, "unenhanced_sommerfeld_coefficient_mJ_per_K2_per_mol_of_atoms": 1.34, "density_g_per_cm3": 14.15, "volume_Å3_per_atom": 15.92, "magnetic_order": "none", "formation_energy_with_spin_orbit_eV_per_atom": -0.192, "band_gap_with_spin_orbit_eV": 0.0, "states_at_fermi_level_with_spin_orbit_per_eV_per_atom": 0.58, "dimensions_of_bonding": 3, "is_polar": false, "nearest_neighbours_Å": {"Pd–Pd": 2.79, "Pd–Au": 2.8, "Pd–Sn": 2.8}, "neighbours": {"Pd1": "7 Pd at 2.79 to 2.85 Å, 4 Au at 2.80 to 2.85 Å and 1 Sn at 2.81 Å [cuboctahedron]", "Pd2": "1 Sn at 2.80 Å, 6 Pd at 2.80 to 2.85 Å and 5 Au at 2.82 to 2.85 Å [cuboctahedron]", "Au": "9 Pd at 2.80 to 2.85 Å and 3 Au (2 at 2.83 and 1 at 2.84 Å) [cuboctahedron]", "Sn": "12 Pd (6 at 2.80 and 6 at 2.81 Å) [cuboctahedron]"}, "shortest_distances_of_other_pairs_Å": {"Au–Sn": 3.99}, "lowest_mixture_of_other_formulas": [{"formula": "Pd8Au2Sn", "space_group": "C2/m", "share_of_atoms": 0.579, "formation_energy_eV_per_atom": -0.246, "structure_is_by_analogy": true}, {"formula": "PdAu", "space_group": "I4_1/amd", "share_of_atoms": 0.421, "formation_energy_eV_per_atom": -0.111, "structure_is_from": "our own calculations"}], "energy_above_that_mixture_meV_per_atom": 3}, "notes_on_the_results": {"notes": ["The relaxed crystal is itself among the listed phases, one from Alexandria.", "No lower state came from starting with parallel spins."]}, "run_times": {"relaxation_and_ground_state": ["The learned potential PET-MAD, first guess at the structure, which DFT may not use (19 atoms): 13 s on 4 vCPUs (Intel Xeon).", "r²SCAN single point, 4 runs (19 atoms): from 36 s (5×5×5 k-mesh, spin-polarised, light settings) to 56 s (5×5×5 k-mesh, light settings) on 4 vCPUs (Intel Xeon), summing to 3.1 min.", "r²SCAN single point (19 atoms, 7×7×7 k-mesh): 20 s on 16 vCPUs (Intel Xeon).", "r²SCAN relaxation (19 atoms, 135 k-points, 4 steps): 16 s on 16 vCPUs (AMD EPYC).", "r²SCAN single point with band energies (19 atoms, 175 k-points, bands at 146 k-points): 2.3 min on 4 vCPUs (Intel Xeon 6975P-C).", "r²SCAN single point with density of states (19 atoms, 80 k-points, 640-point k-mesh for the density of states): 4 s on one H100 GPU.", "r²SCAN+SOC single point with density of states (19 atoms, 80 k-points, 640-point k-mesh for the density of states): 51 s on 16 vCPUs (AMD EPYC).", "Together these used 46 vCPU-minutes and 4 s of an H100."]}}